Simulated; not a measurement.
{"formula": "MgSiAsP", "space_group": "I2_12_12_1", "property": "point defect", "of": {"defect": "Al on Si's site"}, "method": {"name": "r²SCAN supercell at one k-point, searched from several starting structures in PBEsol, corrected for its size, and set against HSE06's band edges", "program": "VASP 6.6.1, with our DFT code for the band edges and the permittivity, and pydefect 0.10.1 for the correction", "known_error": "Twenty-four acceptors' levels were 0.26 eV from measured ones on average, and mostly too deep; formation energies were 0.5 eV off for Schottky and Frenkel pairs, nearly all in halides, and a like calculation of neutral oxygen vacancies was 0.8 eV off."}, "notes": ["Charges from +1 to −1 were calculated, in a supercell of 48 atoms whose images lie 10.6 Å apart. There, at one mean-value k-point, away from Γ, VASP relaxed nine defect structures with PBEsol, and then, with r²SCAN, the best at each charge that the defect held. A relaxation stops, often at its first step in the second functional, once it is predicted to gain under 4 meV more in the first or 8 meV in the second, and that gain is counted. One that runs out of steps may have up to 50 meV left. The size correction (after Kumagai and Oba) uses a static permittivity of 10.3 to 10.7 by axis.", "Only the nearest neighbours are listed, so longer bonds may be left out.", "The remaining notes are on the crystal's structure and ground state.", "The gap in r²SCAN is typically 20 to 30% too narrow, by our tests."], "values": {"host_band_gap_eV": 1.89, "stable_charges": [0, -1], "transition_levels": [{"charges": "0/-1", "above_valence_band_eV": 0.05, "below_conduction_band_eV": 1.84, "kind": "shallow acceptor"}], "formation_energy_with_fermi_level_at_valence_band_top_eV": {"+1": 1.63, "0": 1.5, "-1": 1.54}, "formation_energy_with_fermi_level_in_mid_gap_eV": 0.6, "growth_for_these_energies": {"favours_the_defect": "most", "chemical_potentials_from_elements_at_0_K_eV": {"Al": -1.22, "Si": -0.28}, "in_equilibrium_with": ["solid MgSiAs₂ from the Materials Project", "solid MgSiP₂ from the Materials Project", "solid AlP from the Materials Project", "solid Mg₃As₂ from the Materials Project", "solid MgAs₄ from the Materials Project"]}}, "structure": {"cell": {"a": 5.78, "b": 5.853, "c": 10.44}, "sites": [["Mg", "4c", 0, 0.25, 0.1172], ["Si", "4c", 0, 0.25, 0.621], ["As", "4a", 0.2838, 0, 0.25], ["P", "4b", 0.25, 0.5452, 0]], "relaxed_in": "r²SCAN", "starting_structure": "a calculated one, made by putting other elements into a structure from the Materials Project or the Crystallography Open Database and relaxing it with the learned potential PET-OMat"}, "ground_state": {"method": "r²SCAN", "program": "our DFT code", "energy_above_hull_meV_per_atom": 5, "magnetic_order": "none"}, "notes_on_the_results": {"notes": ["Aligned by the mean electrostatic potential, HSE06's valence-band top lies 0.27 eV below r²SCAN's, and its conduction-band bottom 0.06 eV above r²SCAN's, whose gap is 1.56 eV with the supercell's settings. Unless it is said below, a deep level stays put while those edges move, so its depth changes by that edge's shift.", "The level (0/−1) is shallow: no deeper state of its hole was found by a search that began in PBEsol, and a hydrogen-like model with a calculated band mass of 0.39 free-electron masses binds it by roughly 0.049 eV. No positive state was found to be stable in the gap (though the crossing (+1/−1) lies only 0.04 eV inside the valence band).", "At a charge of −1, it has 2 P at 2.35 Å and 2 As at 2.42 Å, where Si had 2 P at 2.26 Å and 2 As at 2.35 Å.", "At a charge of +1 it or the atoms near it can rearrange, but the best such structure that was found misses being stable by 0.14 eV where it comes nearest: it has 2 As at 2.34 Å and 2 P at 2.38 Å, where Si had 2 P at 2.26 Å and 2 As at 2.35 Å, and lies 0.5 Å off the site, and 2 P atoms have moved 0.8 Å off their sites, and two P have formed a bond of 2.35 Å.", "These energies put the crystal 5 meV per atom above its competing phases of other formulas, which is within the functional's error, so it is taken as level with them, which narrows the chemical potentials' range or fixes them.", "With the Fermi level less than 0.35 eV below the conduction-band bottom its energy is below zero, so it would form until it had pushed the Fermi level back."]}, "run_times": {"this_property": ["Our DFT code, r²SCAN single point (8 atoms, 72 k-points): 10 s on 4 vCPUs (AMD EPYC).", "Our DFT code, HSE06 single point with band energies (8 atoms, 4×4×4 k-mesh, bands at 3 k-points): 42 s on 16 vCPUs (AMD EPYC).", "Our DFT code, r²SCAN single point with band energies (8 atoms, 5×5×5 k-mesh, bands at 4 k-points): 11 s on 4 vCPUs (AMD EPYC).", "Our DFT code, r²SCAN DFPT Γ-point phonons, permittivity and Born charges with their ground state (8 atoms, 96 k-points, further k-points of its own for the field's response): 31 s on 16 vCPUs (AMD EPYC).", "pydefect, finite-size charge corrections, 8 runs: 1 to 2 s each on 4 vCPUs (AMD EPYC), summing to 14 s.", "Its runs, timed or not, include those on the perfect crystal, and any on an element, but not those behind its hull of competing phases."]}}